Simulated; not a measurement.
{"formula": "CaFeP", "space_group": "P4/nmm", "property": "magnetic ordering temperature, exchange couplings and magnons", "method": {"name": "r²SCAN linear response, with a classical Monte Carlo", "program": "The DFT code and UppASD 6.0.2"}, "notes": ["These values belong to the calculated collinear order, which may well not be the real one, and another order would have others.", "The spins are turned slightly, with all the electrons free to relax, and the energy is mapped on E = −Σ J e·e over pairs of unit vectors, so a positive J favours parallel spins.", "The Curie–Weiss temperature is much rougher than an ordering temperature, and can have the wrong sign where couplings compete.", "A coupling's neighbours are the number of such pairs that an atom of its first site has, on average.", "The remaining notes are on the crystal's structure and ground state.", "r²SCAN puts the magnetic metals Cr, Fe and Co too low in energy beside many of their compounds, so one that has been made can seem unstable, most of all where that element is among its competing phases.", "In square sheets of Fe in tetrahedra, r²SCAN gives moments that are too large, and often a gap. Real crystals with such sheets are mostly metals, with smaller moments or, as in FeSe and LiFeAs, no magnetic order.", "r²SCAN+rVV10 can give a metal moments that are too large, or that the real one lacks, and can choose the wrong order."], "caution": "Some of these results are doubtful; see the notes after them.", "structure": {"origin_choice": 2, "cell": {"a": 3.858, "c": 7.102}, "sites": [["Ca", "2c", 0.25, 0.25, 0.3353], ["Fe", "2a", 0.75, 0.25, 0], ["P", "2c", 0.25, 0.25, 0.784]], "relaxed_in": "r²SCAN+rVV10", "starting_structure": "a calculated one from the Alexandria database"}, "values": {"curie_temperature_K": 620, "mean_field_temperature_K": 1730, "curie_weiss_temperature_K": 1730, "model_keeps_the_order": true, "magnon_bandwidth_meV": 524, "spin_wave_stiffness_meV_Å2": 92, "exchange_stiffness_pJ_per_m": 2.1, "mean_spins_with_what_they_induce_μB": {"Fe": 2.97}, "chief_couplings": [{"pair": "Fe–Fe", "distance_Å": 2.73, "neighbours": 4, "J_meV": 104.4}, {"pair": "Fe–Fe", "distance_Å": 3.86, "neighbours": 4, "J_meV": 24.8}, {"pair": "Fe–Fe", "distance_Å": 5.46, "neighbours": 4, "J_meV": -5.8}, {"pair": "Fe–Fe", "distance_Å": 6.1, "neighbours": 8, "J_meV": -3.9}, {"pair": "Fe–Fe", "distance_Å": 9.36, "neighbours": 16, "J_meV": 0.13}]}, "ground_state": {"method": "r²SCAN+rVV10", "program": "dft", "energy_above_hull_meV_per_atom": 94, "magnetic_order": "ferromagnetic", "kind_of_order_is_decided_in_this_method": false}, "notes_on_the_results": {"notes": ["In this calculation it is a metal. The moment on P (0.12 μB) counts as induced, and not as a spin. Induced moments are by Hirshfeld's partitioning.", "All of one atom's couplings add up to: Fe +448 meV. The model fades them out between 12 and 24 Å, and each sum is of the faded ones, though the chief couplings are given whole.", "In the model this order is stable against every small turn, so no spiral, canting or other order lies lower.", "In one direction its order has next to no stiffness, since its layers or chains are hardly coupled or since couplings cancel, and a lone layer or chain of such spins never quite orders. So the Monte Carlo's figure is only an estimate: the temperature at which the order spreads across the finite sample that was simulated, or across one of its layers. Whether and where the real crystal orders would depend on its anisotropy and on quantum fluctuations, which are left out.", "The magnons are from linear spin-wave theory without anisotropy. Their stiffness is the geometric mean of three principal values that run from 9.7 to 280 meV Å². The higher magnons would be broadened by the electrons' spin flips.", "The response is on a k-mesh of 1,183 points, with a smearing of 0.1 eV.", "A metal's distant couplings converge slowly. In our test on 142 metals of up to 16 atoms, by the force theorem, a k-mesh 1.5 times as fine, with the couplings faded out by 36 Å, changed the mean-field temperature by a median 1%. It changed those stiffnesses and magnon speeds that we would give as values by a median 3%, and one in ten by over 14%, and it reversed the order's stability against small turns in 9 of the metals.", "The remaining notes are on the crystal's structure and ground state.", "The crystal's relaxation moved far from the starting structure.", "The crystal's strongest bonds, judged by their lengths, formed layers before its relaxation, and now form a three-dimensional network.", "The magnetic order is undecided, since the lowest states are too close to rank with confidence."]}, "run_times": {"this_property": ["r²SCAN single point (6 atoms, 128 k-points, spin-polarised, light settings): 7 s on 4 vCPUs (AMD EPYC).", "r²SCAN single point with exchange couplings (6 atoms, 1,183 k-points, spin-polarised): 8.3 min on 4 vCPUs (Intel Xeon).", "UppASD, classical Heisenberg Monte Carlo temperature scan with the model's ground state and spin waves (2 spins and 1,102 couplings per cell, supercells of some thousands of spins): 13 min on 2 vCPUs (AMD EPYC).", "Together these used 60 vCPU-minutes."]}}